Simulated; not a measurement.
{"formula": "KPuO3Cl", "space_group": "P2_1/m", "property": "refractive index and optical absorption", "method": {"name": "r²SCAN by independent particles, moved to HSE06's gap, without excitons, local fields, phonons or spin–orbit coupling", "program": "dft", "known_error": "We have no test on magnets, and in our tests on 54 other crystals with direct gaps over 1.2 eV, it missed the refractive index measured below the gap by 3% on average."}, "notes": ["In a magnet one shift for all transitions is crude, and those within an ion's own shell, which colour many such crystals, are missing. Its magnetic order, with its orbitals, has less symmetry than the given structure, and so adds to any difference between polarisations. Domains, or warmth, would average that part out. With Pu, spin–orbit coupling could lower the edge by anything from almost nothing to about 1.2 eV, and no value from this spectrum is corrected for that. If p, d or f levels of Pu form a band edge, spin–orbit coupling mixes them, which can brighten a weak or forbidden transition, though not one that parity forbids, and can shrink the spread between polarisations. r²SCAN misplaces the f levels of Pu, so the transitions from or to them are unreliable.", "Spin–orbit coupling, which is left out, splits a partly filled f shell, and may change the gap and this spectrum markedly.", "The onsets share the error of HSE06's gap. We have no test on such magnets, and in our tests on four magnetic dioxides of actinides HSE06 missed the measured gap by 0.3 eV on average.", "The remaining notes are on the crystal's structure and ground state.", "A partly filled 5f shell has several states in r²SCAN, and a calculation can end in one that is up to 0.1 eV per atom above the lowest, with another gap and another ranking of the magnetic orders.", "r²SCAN puts the filled 5f levels of plutonium too high and the empty ones too low, so the real gap may be much wider than r²SCAN's, as it was by 1.5 to 2 eV in our tests of three dioxides.", "With spin–orbit coupling a gap in r²SCAN is usually too narrow, so it needn't be nearer the real one than the gap without.", "r²SCAN can choose the wrong magnetic order, or give one to a crystal that really has none."], "caution": "The crystal's structure or ground state is in some doubt; see the notes after the results.", "values": {"refractive_index_at_long_wavelengths": 1.91, "electronic_permittivity": 3.67, "refractive_index_at_589_nm": 2.03, "refractive_index_at_589_nm_by_polarisation": {"along a": 1.96, "nearly perpendicular to the ab plane": 1.98, "nearly perpendicular to the ac plane": 2.14}, "birefringence_at_long_wavelengths": 0.121, "birefringence_at_589_nm": 0.178, "abbe_number": 7.1, "onset_of_direct_absorption_at_1_per_μm_eV": 2.85, "onset_above_band_gap_eV": 0.0, "onset_of_direct_absorption_at_10_per_μm_eV": 2.89, "direct_absorption_at_589_nm_per_μm": 0, "efficiency_of_an_ideal_solar_cell_0.5_μm_thick_by_direct_absorption_percent": 6.4}, "structure": {"cell": {"a": 6.722, "b": 4.132, "c": 9.29, "beta": 111.09}, "sites": [["K", "2e", 0.1441, 0.25, 0.2909], ["Pu", "2e", 0.4147, 0.25, 0.8274], ["O", "2e", 0.1477, 0.25, 0.8227], ["O", "2e", 0.5415, 0.25, 0.0865], ["O", "2e", 0.6767, 0.25, 0.8221], ["Cl", "2e", 0.7137, 0.25, 0.4265]], "relaxed_in": "r²SCAN", "starting_structure": "a guess, made by putting other elements into a known structure and scaling its cell"}, "ground_state": {"method": "r²SCAN", "program": "dft", "energy_above_hull_meV_per_atom": 10, "magnetic_order": "antiferromagnetic"}, "notes_on_the_results": {"notes": ["Every transition is moved up by 1.41 eV, which makes the least direct gap 2.85 eV, as in HSE06. That is also its band gap.", "The transition across r²SCAN's least direct gap is weak: its Kane energy 2|p|²/m is 0.01 eV, as a mean over polarisations. No transition at that point up to 3.0 eV higher has a mean Kane energy of 1 eV. But absorption is strong just above that gap, so the transition across the least direct gap doesn't describe the edge.", "Some polarisation reaches 1 per μm at 2.85 eV, and at 3.65 eV all of them do, a spread of 0.80 eV. The first polarisation lies at 12° from b and the last along a, 87° apart.", "Up to 10 eV, the mean ε₂, smoothed by 0.1 eV, has 6 peaks, of which the lowest in energy and the most prominent are 2.7 at 3.6 eV, 2.6 at 7.2 eV, 2.7 at 8.1 eV and 1.6 at 9.0 eV.", "Sunlight (AM1.5G) offers 2.8 mA/cm² above the band gap of 2.85 eV, of which a film 500 nm thick on a mirror, with no reflection at its front, absorbs 2.7. With only the radiative loss of a perfect absorber with that gap, a film's efficiency would be 6.4%.", "The remaining notes are on the crystal's structure and ground state.", "The crystal's relaxation moved far from the starting structure.", "The crystal's structure is within 0.1 Å of space group Cmcm.", "The ground state's moments on plutonium are the spins alone, without the orbital moments that spin–orbit coupling brings. The real moments on plutonium, and their order, may be quite different, or they may vanish.", "In its magnetic order, a distortion shifts atoms by up to 0.01 Å, which is averaged out in the structure that is given."]}, "run_times": {"this_property": ["HSE06 single point with band energies, 2 runs (24 atoms, 18 k-points, bands at 7 k-points, spin-polarised): 36 to 43 min each on 16 vCPUs (Intel Xeon).", "PBEsol+U single point, 2 runs (24 atoms, 8 k-points, spin-polarised): 33 to 44 s each on 4 vCPUs (Intel Xeon).", "PBEsol+U single point (24 atoms, 8 k-points, spin-polarised): 74 s on 16 vCPUs (Intel Xeon).", "PBEsol+U search for the lowest filling of the orbitals (24 atoms, 8 k-points, spin-polarised, light settings): 20 min on 4 vCPUs (Intel Xeon).", "r²SCAN single point with independent-particle optics, 2 runs (24 atoms, 96 k-points, spin-polarised): 2.6 min (1 k-point for the optics, 82 empty bands) and 52 min (141 empty bands, k·p interpolation between the k-points) on 16 vCPUs (Intel Xeon).", "Together these used 37 vCPU-hours."]}}